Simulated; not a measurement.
{"formula": "Ag2HgSiS4", "space_group": "Pmn2_1", "property": "refractive index and optical absorption", "method": {"name": "r²SCAN by independent particles, moved to HSE06's gap, without excitons, local fields, phonons or spin–orbit coupling", "program": "dft", "known_error": "In our tests on 54 crystals with direct gaps over 1.2 eV, it missed the refractive index measured below the gap by 3% on average, while Abbe numbers were about a quarter too high, and absorption near the edge was often only half the measured."}, "notes": ["If p, d or f levels of Hg form a band edge, spin–orbit coupling mixes them, which can brighten a weak or forbidden transition, though not one that parity forbids, and can shrink the spread between polarisations.", "The onsets share the error of HSE06's gap. In our tests on 80 compounds of Cu or Ag, HSE06 missed the measured gap by 0.35 eV on average, and was usually too narrow.", "The remaining notes are on the crystal's structure and ground state.", "r²SCAN puts Cu's and Ag's filled d levels too high, so such a compound's gap is typically 0.6 to 1.1 eV too narrow, and can close."], "caution": "Some of these results are doubtful; see the notes after them.", "values": {"refractive_index_at_long_wavelengths": 2.5, "electronic_permittivity": 6.24, "refractive_index_at_589_nm": 2.78, "refractive_index_at_589_nm_by_polarisation": {"along a": 2.69, "along b": 2.76, "along c": 2.89}, "birefringence_at_long_wavelengths": 0.074, "birefringence_at_589_nm": 0.204, "abbe_number": null, "onset_of_direct_absorption_at_1_per_μm_eV": 2.04, "onset_above_band_gap_eV": 0.38, "onset_of_direct_absorption_at_10_per_μm_eV": 3.09, "direct_absorption_at_589_nm_per_μm": 1.7, "efficiency_of_an_ideal_solar_cell_0.5_μm_thick_by_direct_absorption_percent": 19.3}, "structure": {"cell": {"a": 7.665, "b": 7.04, "c": 6.636}, "sites": [["Ag", "4b", 0.2412, 0.1707, 0], ["Hg", "2a", 0, 0.3673, 0.4858], ["Si", "2a", 0, 0.6756, 0.9825], ["S", "2a", 0, 0.3913, 0.8726], ["S", "2a", 0, 0.6852, 0.3037], ["S", "4b", 0.2252, 0.827, 0.8778]], "relaxed_in": "r²SCAN", "starting_structure": "a guess, made by putting other elements into another crystal's structure, and relaxing or resizing it with learned potentials"}, "ground_state": {"method": "r²SCAN", "program": "dft", "energy_above_hull_meV_per_atom": 0, "magnetic_order": "none"}, "notes_on_the_results": {"notes": ["Every transition is moved up by 0.71 eV, which makes the least direct gap 1.66 eV, as in HSE06. That is also its band gap.", "The transition across r²SCAN's least direct gap, at Γ, is forbidden or nearly so: its Kane energy 2|p|²/m is under 0.01 eV. The first transition at that point whose mean Kane energy is 1 eV or more lies 0.43 eV higher.", "Direct absorption that is under 1 per μm, but can still matter in a thick piece, begins at the least direct gap of 1.66 eV.", "Some polarisation reaches 1 per μm at 1.85 eV, and at 2.12 eV all of them do, a spread of 0.26 eV. By axis, it is first reached at 1.85 eV along a, 2.12 eV along b and 2.08 eV along c.", "Up to 9 eV, the mean ε₂, smoothed, has peaks of 4.5 at 4.0 eV, 7.0 at 6.8 eV and 6.8 at 8.3 eV.", "Light of 589 nm lies above the direct gap, so the index there is the real part of a complex one, which we haven't tested and which can change fast with the wavelength. The mean index rises by 0.1086 from 656 to 486 nm, for an Abbe number of 16.4, which doesn't count, since the crystal absorbs at or near those wavelengths.", "Sunlight (AM1.5G) offers 23.9 mA/cm² above the band gap of 1.66 eV, of which a film 500 nm thick on a mirror, with no reflection at its front, absorbs 15.6. With only the radiative loss of a perfect absorber with that gap, a film's efficiency would be 19.3%."]}, "run_times": {"this_property": ["HSE06 single point with band energies (16 atoms, 54 k-points, bands at 2 k-points): 51 s on 16 vCPUs (AMD EPYC).", "r²SCAN single point with independent-particle optics, 2 runs (16 atoms, 96 k-points): 44 s (1 k-point for the optics, 24 empty bands) and 15 min (67 empty bands) on 4 vCPUs (AMD EPYC).", "Together these used 78 vCPU-minutes."]}}